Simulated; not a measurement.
{"formula": "KBaCrCl6", "space_group": "P-31c", "property": "effective masses", "method": {"name": "r²SCAN+U+rVV10 without spin–orbit coupling or phonons, as the bare bands' conductivity masses, averaged over each edge's carriers at 300 K", "program": "The DFT code and BoltzTraP2 26.3.1"}, "notes": ["A carrier's mass is the harmonic mean over directions.", "The distance to the next band is the least at one k-point, among the states within 0.1 eV of the edge.", "A density-of-states mass is that of one band with both spins which would hold as many carriers.", "The moments are held in their order, which a real crystal may have lost at 300 K. Another order, even of nearly the same energy, can halve or double a heavy mass.", "These masses can depend strongly on the U, and with the same U two codes differed by a quarter in one of our tests. Real carriers in such a crystal may hop as small polarons, which are left out.", "Coordinates of k are in the reciprocal axes of the conventional cell.", "The remaining notes are on the crystal's structure and ground state.", "In our tests on five chlorides and bromides, the gap in r²SCAN with a U was up to 1.5 eV too narrow.", "r²SCAN+U+rVV10 can choose the wrong magnetic order, or give one to a crystal that really has none."], "caution": "Some of these results are doubtful; see the notes after them.", "values": {"electron_mass_mₑ": 13, "electron_masses_by_direction_mₑ": {"in the ab plane": 14, "along c": 10}, "electron_density_of_states_mass_mₑ": 6.2, "effective_density_of_conduction_states_at_300_K_per_cm3": 3.9e+20, "conduction_bottom_at": "near k = (0.67, −0.33, 0.33)", "distance_to_the_next_conduction_band_of_its_spin_eV": 0.0, "distance_to_the_conduction_bottom_of_the_other_spin_eV": 1.33, "hole_mass_mₑ": 14, "hole_masses_by_direction_mₑ": {"in the ab plane": 20, "along c": 8.3}, "hole_density_of_states_mass_mₑ": 12, "effective_density_of_valence_states_at_300_K_per_cm3": 9.9e+20, "valence_top_at": "Γ", "distance_to_the_next_valence_band_of_its_spin_eV": 0.0, "distance_to_the_valence_top_of_the_other_spin_eV": 0.0}, "structure": {"cell": {"a": 7.326, "c": 11.286}, "sites": [["K", "2b", 0, 0, 0], ["Ba", "2c", "1/3", "2/3", 0.25], ["Cr", "2d", "2/3", "1/3", 0.25], ["Cl", "12i", 0.0716, 0.4021, 0.6285]], "relaxed_in": "r²SCAN+U+rVV10 (U = 1 eV on Cr)", "starting_structure": "a calculated one from the Alexandria database"}, "ground_state": {"method": "r²SCAN+U+rVV10", "program": "dft", "energy_above_hull_meV_per_atom": 79, "magnetic_order": "ferromagnetic", "kind_of_order_is_decided_in_this_method": false}, "notes_on_the_results": {"notes": ["The remaining notes are on the crystal's structure and ground state.", "The magnetic order is undecided, since the lowest states are too close to rank with confidence. The spins lie 7.1 Å or more apart and hardly couple, so they would be paramagnetic at all but the lowest temperatures."], "on_the_method": {"known_error": "We have no test on magnets or on bands as narrow as its electrons' and holes', whose masses depend strongly on the functional and the U, and whose real carriers often hop as small polarons."}}, "run_times": {"this_property": ["r²SCAN+U+rVV10 single point with band energies, 6 runs (18 atoms, 96 k-points, spin-polarised): from 24 s (bands at 1 k-point) to 2.4 min (bands at 320 k-points) on 16 vCPUs (Intel Xeon), summing to 7.7 min.", "BoltzTraP2, band interpolation and Boltzmann transport (18 atoms, 20 bands, 394 irreducible k-points): 9 s on 4 vCPUs (AMD EPYC).", "Together these used 2.1 vCPU-hours."]}}